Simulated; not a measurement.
{"formula": "KBiP2S7", "space_group": "P2_1/c", "property": "surface energy and band edges", "of": {"face": "(1 0 0)", "termination": "KS2, with S at 0.45 Å beneath it as cut"}, "method": {"name": "r²SCAN+rVV10 on a slab, with HSE06 for the band edges that are marked so", "program": "dft", "known_error": "In our tests on ten faces, ionisation energies were on average 0.4 eV off in HSE06 and 0.8 in r²SCAN, and up to 1.1 and 1.7 too low (MgO), and seven faces' affinities 0.3 and 0.4 eV off on average, and up to 0.9 and 1.2; the surface energy is untested."}, "notes": ["The cut breaks 14.3 K–S (3.25 to 3.93 Å) bonds per nm², for the two new faces together.", "The slab is bare and stoichiometric. A learned potential (PET-OMat) chose its cut and starting positions, from which r²SCAN+rVV10 relaxed it, with its middle held. A reconstruction may have been missed.", "The remaining notes are on the crystal's structure and ground state.", "Without spin–orbit coupling, the gap in r²SCAN+rVV10 of a compound of Pb, Bi or Po can be far wider than the real one, as it is in PbTe and Bi₂Te₃.", "With spin–orbit coupling a gap in r²SCAN+rVV10 is usually too narrow, so it needn't be nearer the real one than the gap without."], "caution": "The crystal's structure or ground state is in some doubt; see the notes after the results.", "values": {"surface_energy_J_per_m2": 0.24, "ionisation_energy_eV": 5.75, "electron_affinity_eV": 3.09, "ionisation_energy_hse06_eV": 6.12, "electron_affinity_hse06_eV": 2.89, "gap_at_face_eV": 2.66, "tensile_surface_stress_averaged_over_directions_N_per_m": -0.1, "outer_atoms_move_out_from_slab_middle_A": {"S": 0.04, "K": -0.55}}, "structure": {"cell": {"a": 9.507, "b": 12.283, "c": 9.115, "beta": 90.35}, "sites": [["K", "4e", 0.1151, 0.1911, 0.1267], ["Bi", "4e", 0.3426, 0.639, 0.6204], ["P", "4e", 0.2203, 0.6028, 0.9805], ["P", "4e", 0.319, 0.0372, 0.8008], ["S", "4e", 0.1149, 0.7072, 0.1113], ["S", "4e", 0.1218, 0.5532, 0.7943], ["S", "4e", 0.1651, 0.5295, 0.4263], ["S", "4e", 0.2477, 0.0523, 0.5799], ["S", "4e", 0.3469, 0.1955, 0.8509], ["S", "4e", 0.4067, 0.6728, 0.9293], ["S", "4e", 0.4956, 0.5549, 0.3135]], "relaxed_in": "r²SCAN+rVV10", "starting_structure": "a calculated one from the Materials Project", "slab": {"atoms": 132, "thickness_A": 28.5, "surface_cell": {"a": 9.12, "b": 12.28, "gamma": 90.0}}}, "ground_state": {"method": "r²SCAN+rVV10", "program": "dft", "energy_above_hull_meV_per_atom": 0, "magnetic_order": "none"}, "notes_on_the_results": {"notes": ["The values leave out spin–orbit coupling, which takes the crystal's gap from 2.66 to 2.01 eV, and can move both band edges.", "Another cut of this face gives 0.3 J/m².", "The remaining notes are on the crystal's structure and ground state.", "The ground state's band edges weren't searched for again with spin–orbit coupling, so its gap with that may be too wide."]}, "run_times": {"this_property": ["The learned potential PET-OMat, first guess at the structure, which DFT may not use (44 atoms): 14 s on 4 vCPUs (Intel Xeon).", "The learned potential PET-OMat, screening and relaxations of candidate slabs, 4 runs: from 1.9 min (at most 128 atoms, 1 face) to 10 min (at most 128 atoms, 10 faces) on 16 vCPUs (AMD EPYC), summing to 25 min.", "r²SCAN+rVV10 relaxation in a fixed cell, 8 runs (4 k-points, cell with vacuum): from 38 s (44 atoms, 8 steps) to 2.4 min (132 atoms, 8 steps) on 16 vCPUs (AMD EPYC), summing to 10 min.", "r²SCAN+rVV10 single point, 15 runs: from 11 s (44 atoms, 18 k-points) to 68 s (132 atoms, 6 k-points, cell with vacuum) on 16 vCPUs, summing to 7.9 min.", "r²SCAN+rVV10 single point with band energies, 6 runs: from 10 s (44 atoms, 12 k-points, bands at 1 k-point) to 3.1 min (132 atoms, 6 k-points, bands at 14 k-points, cell with vacuum) on 16 vCPUs (AMD EPYC), summing to 10 min.", "HSE06 single point with band energies (44 atoms, 6 k-points, bands at 3 k-points): 35 s on 32 vCPUs (AMD EPYC).", "HSE06 single point, 4 runs (cell with vacuum): from 49 s (44 atoms, 4 k-points) to 2.6 min (88 atoms, 2 k-points) on 16 vCPUs (AMD EPYC), summing to 8.2 min.", "Together these used 17 vCPU-hours.", "These runs were for 4 cuts of its faces together."]}}